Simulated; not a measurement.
{"formula": "RbTlGe2F6", "space_group": "C2/c", "property": "Bader charges", "method": {"name": "r²SCAN, with Bader's analysis of the density", "program": "our DFT code", "known_error": "In our tests on over 100 crystals, our DFT code's and VASP's mean charges of an element differed by 0.01 e in the median, and by about 0.3 e at most, in perchlorates, where our DFT code's match a calculation with all the electrons."}, "notes": ["A Bader charge is not an oxidation state: in a salt it's usually smaller, and in an alloy it also counts how the atoms share the space.", "Our own script averages the atoms' charges, and gives any maximum of the density on a bond between two like atoms of a non-metal or metalloid to those atoms.", "The values leave out spin–orbit coupling.", "The remaining notes are on the crystal's structure and ground state.", "Without spin–orbit coupling, the gap in r²SCAN of a halide of Tl or Pb is typically about 10% too narrow.", "With spin–orbit coupling a gap in r²SCAN is usually too narrow, so it needn't be nearer the real one than the gap without."], "caution": "The crystal's structure or ground state is in some doubt; see the notes after the results.", "structure": {"cell": {"a": 8.879, "b": 12.604, "c": 7.316, "beta": 93.52}, "sites": [["Rb", "4e", 0, 0.1409, 0.25], ["Tl", "4e", 0, 0.6028, 0.25], ["Ge", "8f", 0.2545, 0.3842, 0.2651], ["F", "8f", 0.1006, 0.3478, 0.0966], ["F", "8f", 0.1101, 0.0987, 0.9096], ["F", "8f", 0.2022, 0.2575, 0.695]], "relaxed_in": "r²SCAN", "starting_structure": "a calculated one from the Alexandria database"}, "values": {"mean_charges_e": {"Rb": 0.92, "Tl": 0.85, "Ge": 1.46, "F": -0.78}, "mean_basin_volumes_Å3": {"Rb": 27.5, "Tl": 31.8, "Ge": 21.8, "F": 16.9}}, "ground_state": {"method": "r²SCAN", "program": "our DFT code", "energy_above_hull_meV_per_atom": 99, "magnetic_order": "none"}, "notes_on_the_results": {"notes": ["The remaining notes are on the crystal's structure and ground state.", "Started from a learned potential's guess instead, DFT relaxes the crystal into another form, with space group C2/c and 20.84 Å³ per atom, which is 20 meV per atom lower, and which the energy above the hull doesn't count."]}, "run_times": {"this_property": ["Our DFT code, r²SCAN single point with Bader charges (20 atoms, 96 k-points): 16 s on 16 vCPUs (Intel Xeon)."]}}